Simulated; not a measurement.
{"formula": "Cs2HgBr4", "space_group": "Pnma", "property": "effective masses", "method": {"name": "r²SCAN+rVV10 without spin–orbit coupling or phonons, as the bare bands' conductivity masses, averaged over each edge's carriers at 300 K", "program": "The DFT code and BoltzTraP2 26.3.1", "known_error": "In our tests against HSE06 with spin–orbit coupling, r²SCAN's mean masses were 8% off for the electrons of 12 semiconductors and 13% off for the holes of nine, which were mostly too light."}, "notes": ["A carrier's mass is the harmonic mean over directions.", "The distance to the next band is the least at one k-point, among the states within 0.1 eV of the edge.", "Spin–orbit coupling on its heavy atoms can change the masses markedly.", "The remaining notes are on the crystal's structure and ground state.", "The gap of a halide in r²SCAN+rVV10 is typically 25 to 35% too narrow, by our tests."], "values": {"electron_mass_mₑ": 0.58, "electron_masses_by_direction_mₑ": {"along b": 0.43, "along a": 0.64, "along c": 0.76}, "electron_density_of_states_mass_mₑ": 0.56, "effective_density_of_conduction_states_at_300_K_per_cm3": 1e+19, "conduction_bottom_at": "Γ", "distance_to_the_next_conduction_band_eV": 0.21, "hole_mass_mₑ": 1.3, "hole_masses_by_direction_mₑ": {"along b": 0.47, "along c": 12, "along a": 13}, "hole_density_of_states_mass_mₑ": 3.0, "effective_density_of_valence_states_at_300_K_per_cm3": 1.3e+20, "valence_top_at": "Γ", "distance_to_the_next_valence_band_eV": 0.0}, "structure": {"cell": {"a": 10.275, "b": 7.819, "c": 13.662}, "sites": [["Cs", "4c", 0.0195, 0.25, 0.1653], ["Cs", "4c", 0.3864, 0.25, 0.9122], ["Hg", "4c", 0.2827, 0.25, 0.5775], ["Br", "4c", 0.0334, 0.25, 0.8977], ["Br", "4c", 0.1776, 0.25, 0.4005], ["Br", "8d", 0.1714, 0.52, 0.6552]], "relaxed_in": "r²SCAN+rVV10", "starting_structure": "a measured one from the Crystallography Open Database"}, "ground_state": {"method": "r²SCAN+rVV10", "program": "dft", "energy_above_hull_meV_per_atom": 5, "magnetic_order": "none"}, "run_times": {"this_property": ["r²SCAN+rVV10 single point with band energies, 6 runs (28 atoms, 12 k-points): from 42 s (bands at 16 k-points) to 2.8 min (bands at 320 k-points) on 16 vCPUs, summing to 10 min.", "BoltzTraP2, band interpolation and Boltzmann transport (28 atoms, 12 bands, 430 irreducible k-points): 6 s on 4 vCPUs (Intel Xeon).", "Together these used 2.8 vCPU-hours."]}}